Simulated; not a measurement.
{"reaction": "NbCl5(CO) → NbCl5 + CO", "what": "Loss of CO from carbonylpentachloroniobium as a neutral molecule, in the gas", "ligands": {"CO": "carbonyl"}, "about": "Each species is calculated as one uncharged molecule in vacuum, in its lowest form found, whatever its form in a real solid, liquid or vapour. Molecules are chosen to fill series, and some have never been made.", "series": ["Loss of CO from MCl5(CO) as a neutral molecule, in the gas", "Loss of L from NbCl5L as a neutral molecule, in the gas"], "method": {"program": "The DFT code, in Gaussian basis sets, with all electrons and scalar relativity (X2C).", "structures": "Shapes, conformers and spins were searched with the learned potential OrbMol-v2. The lowest few of each spin were then relaxed in PBE0-D3(BJ), which also gave the harmonic vibrations. That used x2c-TZVPPall on C and H, and the energies' basis on other atoms.", "energies": "Single points on those structures, each with a search for lower electronic states, in x2c-TZVPPall (quadruple zeta from K on) with added diffuse functions, and with no counterpoise correction. Open shells are unrestricted, and so is a singlet where that lowers it. Each species has the spin that is lowest in ωB97M-V, which is the main method. ωB97M(2) is a double hybrid.", "CCSD(T)": "On restricted Hartree–Fock orbitals, in x2c-TZVPPall, plus MP2's change on going to x2c-QZVPPall with added diffuse functions. Hf to Hg instead have cc-pwCVTZ-PP and cc-pwCVQZ-PP, with core potentials. The valence is correlated, with any shells just under it, and the rest is frozen. It isn't extrapolated to a complete basis.", "thermal_terms": "An ideal gas at 1 bar, of rigid rotors with PBE0-D3(BJ)'s unscaled harmonic vibrations. The entropy of modes under about 100 cm⁻¹ is damped by Grimme's formula. Only one conformer counts, so entropies and free energies of floppy molecules are rough. All the methods share these terms, and the spin–orbit shift.", "charges_and_bond_orders": "Intrinsic charges and spin populations come from the DFT code's own form of intrinsic atomic orbitals, and bond orders are Wiberg–Mayer indices in similar orbitals.", "spin_orbit_coupling": "Its shift is that of self-consistent two-component PBE0, in a triple-zeta basis with spin–orbit core potentials on heavy atoms. A light degenerate radical has its first-order lowering instead, and a free F, Cl or Br atom has its hydride's shift plus that lowering (an atom's from the DFT code's built-in PBE atom)."}, "check_against_measurements": "This reaction counts as unchecked, as the check had too few cases like it. On 25 measured binding enthalpies of neutral ligands (mostly CO on transition metals, and amines and ethers on group 13), ωB97M-V is off by a mean of 13 kJ/mol (12%), and misses the marks that were set beforehand.", "check_of_the_search": "Of 139 random reactions that were searched again, with 2.5 times the effort and other random starts, 0 of 263 species and 2 of 32 saddles came out over 4 kJ/mol lower. The largest fall in a barrier was 41 kJ/mol (13%). The reaction enthalpies moved by a mean of 0.1 kJ/mol (0.04%). That leaves out 1 whose repeat hadn't ended.", "products_less_reactants": {"enthalpy_at_298_K_kJ_per_mol": {"ωB97M-V": 28.3, "PBE0-D3(BJ)": 36.6, "r²SCAN-D4": 36.7, "ωB97M(2)": 33.6, "CCSD(T)": 29.6}, "agreement": "The 5 values agree on its sign. They span 8 kJ/mol, or 30% of ωB97M-V's.", "its_parts_kJ_per_mol": {"ωB97M-V electronic energy": 33.7, "spin–orbit shift": -0.1, "PBE0-D3(BJ) zero-point energy": -6.5, "heating to 298 K": 1.2}, "PBE0-D3(BJ)_entropy_at_298_K_J_per_mol_K": 143, "ωB97M-V_Gibbs_energy_at_1_bar_kJ_per_mol": {"298 K": -14, "500 K": -44, "700 K": -73}, "D3(BJ)_dispersion's_part_of_PBE0's_value_kJ_per_mol": 11.0}, "the_broken_bond_in_PBE0-D3(BJ)": {"ligand": "CO", "distances_Å": {"Nb–C": 2.376}, "bond_order": 0.36, "relaxed_force_constant_N_per_m": 67, "ligand's_intrinsic_charge_e": 0.12, "ligand's_Bader_charge_e": 0.02, "electronic_energy_to_part_the_unrelaxed_fragments_kJ_per_mol": 61, "their_relaxation_afterwards_kJ_per_mol": {"the rest": -19, "the ligand": 0}}, "ceilings_on_the_rate": {"method": "A rough ceiling, as no path was searched: the equilibrium constant, times the rate at which the two products would rejoin if every collision of hard spheres 5 Å across did so, and at most kT/h. A barrier to rejoining, a change of spin or the need to line up makes the real rate lower, perhaps by powers of ten. It's the forward rate alone, in the high-pressure limit, so a small molecule at a reactor's pressure can be far slower, and a surface far faster. The rates aren't checked against measurements, and an error of 10 kJ/mol changes one 8-fold at 300 °C. The methods share their entropies, whose error can be tenfold too, and isn't in the spread.", "200 °C": "In every method it's at the cap that kT/h sets, 10^13.0 per s, so the energies don't limit it.", "300 °C": "In every method it's at the cap that kT/h sets, 10^13.1 per s, so the energies don't limit it.", "400 °C": "In every method it's at the cap that kT/h sets, 10^13.1 per s, so the energies don't limit it."}, "species": [{"species": "NbCl5(CO)", "name": "carbonylpentachloroniobium", "formula": "CCl5NbO", "spin": "singlet", "starts_relaxed": {"by the learned potential": 32, "by DFT, until clearly higher": 4}, "in_PBE0-D3(BJ)": {"bonds_to_the_centre": [{"ligand": "Cl", "count": 4, "distances_Å": {"Nb–Cl": 2.32}, "bond_order": 0.92, "relaxed_force_constant_N_per_m": 195, "ligand's_intrinsic_charge_e": -0.28}, {"ligand": "Cl", "count": 1, "distances_Å": {"Nb–Cl": 2.25}, "bond_order": 1.07, "relaxed_force_constant_N_per_m": 274, "ligand's_intrinsic_charge_e": -0.21}, {"ligand": "CO", "count": 1, "distances_Å": {"Nb–C": 2.376}, "bond_order": 0.36, "relaxed_force_constant_N_per_m": 67, "ligand's_intrinsic_charge_e": 0.12}], "angles_degrees": {"C–Nb–Cl": [80, 180], "Cl–Nb–Cl": [88, 100, 159]}, "centre's_charge_e": {"intrinsic": 1.23, "Bader": 2.47}, "dipole_moment_D": 1.16, "highest_filled_level_eV": -8.76, "orbital_gap_eV": 4.58, "zero_point_energy_kJ_per_mol": 37.5, "entropy_at_298_K_J_per_mol_K": 448, "strongest_harmonic_infrared_bands_[cm⁻¹,km/mol]": [[155, 20], [371, 66], [396, 345], [432, 121], [2283, 152]], "atoms_Å": "Nb 0.000 0.000 0.000; Cl -1.685 -1.393 -0.778; Cl 1.373 -0.854 -1.664; Cl 1.419 1.832 0.127; Cl -1.640 1.293 1.012; Cl 0.722 -1.190 1.768; C -0.763 1.260 -1.864; O -1.123 1.855 -2.739"}}, {"species": "NbCl5", "name": "niobium pentachloride", "formula": "Cl5Nb", "spin": "singlet", "starts_relaxed": {"by the learned potential": 16, "by DFT, until clearly higher": 3}, "in_PBE0-D3(BJ)": {"bonds_to_the_centre": [{"ligand": "Cl", "count": 3, "distances_Å": {"Nb–Cl": 2.263}, "bond_order": 1.06, "relaxed_force_constant_N_per_m": 229, "ligand's_intrinsic_charge_e": -0.23}, {"ligand": "Cl", "count": 2, "distances_Å": {"Nb–Cl": 2.312}, "bond_order": 0.95, "relaxed_force_constant_N_per_m": 216, "ligand's_intrinsic_charge_e": -0.3}], "angles_degrees": {"Cl–Nb–Cl": [90, 120, 180]}, "centre's_charge_e": {"intrinsic": 1.28, "Bader": 2.43}, "dipole_moment_D": 0.0, "highest_filled_level_eV": -9.15, "orbital_gap_eV": 4.86, "zero_point_energy_kJ_per_mol": 17.7, "entropy_at_298_K_J_per_mol_K": 394, "strongest_harmonic_infrared_bands_[cm⁻¹,km/mol]": [[146, 7], [176, 6], [404, 246], [438, 264]], "atoms_Å": "Nb 0.000 0.000 0.000; Cl -1.418 -1.744 0.259; Cl -1.399 1.328 1.274; Cl 1.399 -1.327 -1.276; Cl -0.253 1.413 -1.749; Cl 1.671 0.332 1.489"}}, {"species": "CO", "name": "carbon monoxide", "formula": "CO", "smiles": "[C-]#[O+]", "spin": "singlet"}], "run_times": ["search over shapes, conformers and spins, with the learned potential OrbMol-v2, 3 runs (2 to 8 atoms): 11 to 40 s each on 4 vCPUs (AMD EPYC, Intel Xeon).", "PBE0-D3(BJ) relaxations and vibrations, in the DFT code (8 atoms): 441 s on 8 vCPUs (AMD EPYC).", "single points in four functionals, with PBE0's charges and bond orders, in the DFT code (8 atoms): 94 s on 8 vCPUs (AMD EPYC).", "PBE0-D3(BJ) relaxations and vibrations, in the DFT code, 2 runs (2 to 6 atoms): 6 to 376 s each on 4 vCPUs (AMD EPYC).", "single points in four functionals, with PBE0's charges and bond orders, in the DFT code, 2 runs (2 to 6 atoms): 9 to 69 s each on 4 vCPUs (AMD EPYC).", "PBE0 single points without and with spin–orbit coupling, in the DFT code, 3 runs (2 to 8 atoms): 3 to 37 s each on 4 vCPUs (AMD EPYC).", "CCSD(T) in a triple-zeta basis, and MP2 in a quadruple-zeta one, in the DFT code, 2 runs (6 to 8 atoms): 39 to 140 s each on 16 vCPUs (AMD EPYC).", "CCSD(T) in a triple-zeta basis, and MP2 in a quadruple-zeta one, in the DFT code (2 atoms): 3 s on 4 vCPUs (AMD EPYC).", "PBE0-D3(BJ) single points of the two unrelaxed fragments, in the DFT code (6 atoms): 23 s on 4 vCPUs (AMD EPYC)."]}